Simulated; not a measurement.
{"formula": "Cu2CdSnS4", "space_group": "Pmn2_1", "property": "relaxed structure and formation energy", "method": {"name": "r²SCAN", "program": "dft", "known_error": "On compounds other than oxides and halides in our tests, it missed measured formation enthalpies by 0.06 eV per atom and volumes by 1.6% on average. Its competing phases and elements may have used any of our builds. Put on one zero, their energies agreed within 0.13 meV per atom in nine of ten, but about one magnetic run in fifty ended in another state."}, "notes": ["The values with spin–orbit coupling rest on a further run, with no atom moved. All the others leave it out.", "The hull is built from a list of measured and predicted phases of these elements, in the same method. Most of those were relaxed by a learned potential and then loosely by DFT, which in a few left the potential's cell as it was.", "In our tests the cohesive energies of 22 transition metals missed by 0.4 eV per atom on average, and a compound carries its elements' errors in proportion.", "A label such as S1 counts that element's sites, in the structure's order.", "The formation energy is relative to fcc Cu, hcp Cd, grey Sn and orthorhombic S₈.", "r²SCAN puts Cu's and Ag's filled d levels too high, so such a compound's gap is typically 0.6 to 1.1 eV too narrow, and can close."], "caution": "Some of these results are doubtful; see the notes after them.", "structure": {"cell": {"a": 7.853, "b": 6.719, "c": 6.43}, "sites": [["Cu", "4b", 0.2504, 0.1677, 0], ["Cd", "2a", 0, 0.3335, 0.5015], ["Sn", "2a", 0, 0.6737, 0.9994], ["S", "2a", 0, 0.3235, 0.8981], ["S", "2a", 0, 0.6951, 0.3787], ["S", "4b", 0.257, 0.1477, 0.3573]], "relaxed_in": "r²SCAN", "before_relaxation": {"source": "a guess, made by putting other elements into a known structure and scaling its cell", "space_group": "Pmn2_1", "cell": {"a": 7.862, "b": 6.804, "c": 6.486}, "sites": [["Cu", "4b", 0.2476, 0.1699, 0], ["Cd", "2a", 0, 0.3404, 0.497], ["Sn", "2a", 0, 0.6697, 0.997], ["S", "2a", 0, 0.3211, 0.8694], ["S", "2a", 0, 0.6775, 0.386], ["S", "4b", 0.2406, 0.155, 0.3636]]}}, "values": {"formation_energy_eV_per_atom": -0.525, "energy_above_hull_meV_per_atom": 9, "cohesive_energy_eV_per_atom": 3.52, "band_gap_eV": 0.33, "gap_is_direct": true, "least_direct_gap_eV": 0.33, "density_g_per_cm3": 4.76, "volume_Å3_per_atom": 21.2, "magnetic_order": "none", "formation_energy_with_spin_orbit_eV_per_atom": -0.523, "band_gap_with_spin_orbit_eV": 0.31, "least_direct_gap_with_spin_orbit_eV": 0.31, "dimensions_of_bonding": 3, "is_polar": true, "nearest_neighbours_Å": {"Cu–S": 2.3, "Sn–S": 2.43, "Cd–S": 2.55}, "neighbours": {"Cu": "4 S (2 at 2.30, 1 at 2.31 and 1 at 2.32 Å) [CuS₄ tetrahedron, angles 105 to 116°]", "Cd": "4 S at 2.55 Å [CdS₄ tetrahedron]", "Sn": "4 S (2 at 2.43 and 2 at 2.44 Å) [SnS₄ tetrahedron, angles 103 to 112°]", "S1": "2 Cu at 2.32 Å, 1 Sn at 2.44 Å and 1 Cd at 2.55 Å", "S2": "2 Cu at 2.30 Å, 1 Sn at 2.44 Å and 1 Cd at 2.55 Å", "S3": "2 Cu at 2.30 and 2.31 Å, 1 Sn at 2.43 Å and 1 Cd at 2.55 Å"}, "shortest_distances_of_other_pairs_Å": {"Cu–Sn": 3.86, "Cu–Cd": 3.88, "Cu–Cu": 3.92, "Cd–Sn": 3.93}, "lowest_mixture_of_other_formulas": [{"formula": "Cu3SnS4", "space_group": "I-42m", "share_of_atoms": 0.667, "formation_energy_eV_per_atom": -0.435, "structure_is_from": "Alexandria"}, {"formula": "CdS", "space_group": "P6_3mc", "share_of_atoms": 0.25, "formation_energy_eV_per_atom": -0.81, "structure_is_from": "the Materials Project"}, {"formula": "SnS", "space_group": "Pnma", "share_of_atoms": 0.083, "formation_energy_eV_per_atom": -0.488, "structure_is_from": "the Materials Project"}], "energy_above_that_mixture_meV_per_atom": 9}, "measured": ["Measured on Cu2CdSnS4 (I-42m): band gap 1.41 eV.", "Measured on Cu2CdSnS4 (stannite, I-42m): band gap 1.29 eV (direct).", "Measured on Cu2CdSnS4 (I-42m): band gap 1.37 eV.", "Measured on Cu2CdSnS4 (tetragonal, I-42m): band gap 1.4 eV.", "Measured on Cu2CdSnS4 (tetragonal, I-42m): band gap 1.38 eV.", "Measured on Cu2CdSnS4 (tetragonal, I-42m): density 4.766 g/cm³ (X-ray density).", "Measured on Cu2CdSnS4 (tetragonal, I-42m): density 4.77 g/cm³ (X-ray density).", "Measured on Cu2CdSnS4 (stannite, I-42m): density 4.778 g/cm³ (300 K, X-ray)."], "notes_on_the_results": {"notes": ["DFT reaches this structure both by itself and after a learned potential has taken the relaxation's first steps. No distortion of lower symmetry was looked for, except any that an order of spins or orbitals brings, so the crystal may be unstable against one.", "With a gap as narrow as this crystal's, r²SCAN can put the wrong valley lowest, as it does in Ge.", "Through its 4 S, Cu shares corners with 4 Cu (Cu–S–Cu 116 to 117°), 4 Cd and 4 Sn. Through its 4 S, Cd shares corners with 8 Cu and 4 Sn. Through its 4 S, Sn shares corners with 8 Cu and 4 Cd.", "Another structure of this formula, one from the Materials Project in space group I-42m, lies 3 meV per atom below the crystal, which counts as a tie, and has nearly the same volume.", "No moments survive from a start with parallel spins.", "The band gap is direct, at Γ.", "Spin–orbit coupling changes the gap by at most a third, and on average narrows the direct gaps by under a third of the least one, so the bands are taken not to be inverted by it."]}, "run_times": {"relaxation_and_ground_state": ["The learned potential PET-MAD, first guess at the structure, which DFT may not use (16 atoms): 14 s on 4 vCPUs (AMD EPYC).", "r²SCAN single point, 8 runs (16 atoms): from 12 s (36 k-points, light settings) to 39 s (128 k-points) on 4 vCPUs (AMD EPYC), summing to 3.7 min.", "r²SCAN relaxation, 2 runs (16 atoms, 5 steps): 13 s (48 k-points) and 15 s (72 k-points) on 16 vCPUs (AMD EPYC).", "r²SCAN single point with band energies (16 atoms, 72 k-points, bands at 92 k-points): 23 s on 16 vCPUs (AMD EPYC).", "r²SCAN single point with band energies (16 atoms, 72 k-points, bands at 4 k-points): 24 s on 4 vCPUs (AMD EPYC).", "r²SCAN+SOC single point with band energies, 2 runs (16 atoms, 36 k-points): 31 s (bands at 12 k-points) and 32 s (with a search for the band edges over many further k-points) on 16 vCPUs (AMD EPYC).", "Together these used 48 vCPU-minutes."]}}